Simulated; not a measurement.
{"formula": "K8SnP4", "space_group": "Fd-3m", "property": "electric field gradients and quadrupole couplings", "method": {"name": "r²SCAN+rVV10", "program": "dft", "known_error": "In our tests on 74 crystals, 83 quadrupole couplings of various elements lay typically 10% from the measured ones, and within 25% four times in five, though small ones can be far off."}, "notes": ["The gradients are for atoms at rest. Vzz is the tensor's principal value of largest size. A coupling is the size of eQVzz/h, for the isotope's tabulated quadrupole moment Q (Stone, IAEA, INDC(NDS)-0833, 2021). A site's number counts its element's sites in the structure's order.", "Spin–orbit coupling is left out, which can move the gradients at and beside Sn. In our tests it moved some heavy elements' by next to nothing, and Bi's in Bi₂Se₃ by over half."], "caution": "The crystal's structure or ground state is in some doubt; see the notes after the results.", "structure": {"origin_choice": 2, "cell": {"a": 15.038}, "sites": [["K", "16c", 0, 0, 0], ["K", "48f", 0.3998, 0.125, 0.125], ["Sn", "8a", 0.125, 0.125, 0.125], ["P", "32e", 0.2252, 0.2252, 0.2252]], "relaxed_in": "r²SCAN+rVV10", "starting_structure": "a guess, made by putting other elements into another crystal's structure, and relaxing or resizing it with learned potentials"}, "values": {"sites": {"K1": {"Vzz_1e21_V_per_m2": -2.41, "asymmetry": 0.0, "Vzz_axis": "along ⟨111⟩ (towards a neighbouring Sn)", "isotope": "39K", "quadrupole_coupling_size_MHz": 3.51, "highest_NQR_line_MHz": 1.75}, "K2": {"Vzz_1e21_V_per_m2": -1.67, "asymmetry": 0.72, "Vzz_axis": "along ⟨110⟩", "isotope": "39K", "quadrupole_coupling_size_MHz": 2.43, "highest_NQR_line_MHz": 1.32}, "Sn": {"Vzz_1e21_V_per_m2": 0.0}, "P": {"Vzz_1e21_V_per_m2": 9.88, "asymmetry": 0.0}}}, "ground_state": {"method": "r²SCAN+rVV10", "program": "dft", "energy_above_hull_meV_per_atom": 0, "magnetic_order": "none"}, "notes_on_the_results": {"notes": ["The remaining notes are on the crystal's structure and ground state.", "In r²SCAN+rVV10, a gap as narrow as this crystal's is often half the real one, or less."]}, "run_times": {"this_property": ["r²SCAN+rVV10 single point with electric field gradients (26 atoms, 4×4×4 k-mesh): 16 s on 16 vCPUs (Intel Xeon)."]}}